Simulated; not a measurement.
{"formula": "Cu3PS4", "space_group": "Pmn2_1", "property": "cell", "units": {"volume": "Å³ per atom", "a": "Å", "b": "Å", "c": "Å"}, "notes": ["The measured volume is a single paper's, mostly at room temperature, and other papers' can differ from it by 1 or 2%.", "A calculated cell leaves out zero-point and thermal expansion, unless its method names them.", "The starting structure is a measured one from the Crystallography Open Database, with 16 atoms in the primitive cell.", "A method without structure_from relaxed the crystal itself. Its time sums all of its runs on this crystal, with any search of magnetic orders. A method with structure_from starts from that ground state, whose runs its time leaves out, and so does one with relaxed_again_from, which then relaxes the crystal by its own method. Runs on elements and free atoms, which many crystals share, are mostly left out too. Machines differ, so like runs' times can differ severalfold. K-points are counted before symmetry."], "calculated": {"the local density approximation": [{"method": "LDA", "program": "our DFT code", "values": {"volume": 16.23, "a": 7.087, "b": 6.176, "c": 5.932}, "vCPU_hours": 0.17, "longest_run": "Our DFT code, LDA single point with band energies (16 atoms, 36 k-points, bands at 72 k-points): 39 s on 4 vCPUs (Intel Xeon)"}], "GGAs": [{"method": "AM05", "program": "VASP 6.6.1", "values": {"volume": 16.82, "a": 7.182, "b": 6.25, "c": 5.996}}, {"method": "BLYP", "program": "our DFT code", "values": {"volume": 18.87, "a": 7.477, "b": 6.499, "c": 6.213}, "vCPU_hours": 0.35, "longest_run": "Our DFT code, BLYP single point (16 atoms, 150 k-points): 43 s on 4 vCPUs (Intel Xeon)"}, {"method": "PBE", "program": "VASP 6.6.1", "values": {"volume": 17.63, "a": 7.291, "b": 6.354, "c": 6.089}}, {"method": "PBE", "program": "our DFT code", "values": {"volume": 17.61, "a": 7.29, "b": 6.35, "c": 6.086}, "vCPU_hours": 0.25, "longest_run": "Our DFT code, PBE single point (16 atoms, 150 k-points): 42 s on 4 vCPUs (Intel Xeon)"}, {"method": "PBEsol", "program": "our DFT code", "values": {"volume": 16.73, "a": 7.157, "b": 6.241, "c": 5.991}, "vCPU_hours": 0.17, "longest_run": "Our DFT code, PBEsol single point with band energies (16 atoms, 36 k-points, bands at 72 k-points): 44 s on 4 vCPUs (Intel Xeon)"}, {"method": "PBEsol", "program": "VASP 6.6.1", "values": {"volume": 16.76, "a": 7.169, "b": 6.241, "c": 5.994}}, {"method": "revPBE", "program": "our DFT code", "values": {"volume": 18.09, "a": 7.36, "b": 6.409, "c": 6.135}, "vCPU_hours": 0.31, "longest_run": "Our DFT code, revPBE single point (16 atoms, 150 k-points): 44 s on 4 vCPUs (Intel Xeon)"}, {"method": "RPBE", "program": "our DFT code", "values": {"volume": 18.28, "a": 7.389, "b": 6.432, "c": 6.155}, "vCPU_hours": 0.29, "longest_run": "Our DFT code, RPBE single point (16 atoms, 192 k-points): 45 s on 4 vCPUs (Intel Xeon)"}], "GGAs with dispersion forces": [{"method": "BEEF-vdW", "program": "VASP 6.6.1", "values": {"volume": 18.05, "a": 7.349, "b": 6.4, "c": 6.14}}, {"method": "optB86b-vdW", "program": "VASP 6.6.1", "values": {"volume": 17.29, "a": 7.238, "b": 6.306, "c": 6.061}}, {"method": "optB88-vdW", "program": "VASP 6.6.1", "values": {"volume": 17.68, "a": 7.289, "b": 6.357, "c": 6.105}}, {"method": "PBE+D3", "program": "our DFT code", "values": {"volume": 16.84, "a": 7.164, "b": 6.255, "c": 6.015}, "vCPU_hours": 0.2, "longest_run": "Our DFT code, PBE+D3 single point with band energies (16 atoms, 36 k-points, bands at 72 k-points): 44 s on 4 vCPUs (Intel Xeon)"}, {"method": "rev-vdW-DF2", "program": "VASP 6.6.1", "values": {"volume": 17.35, "a": 7.243, "b": 6.317, "c": 6.069}}, {"method": "revPBE+D3", "program": "our DFT code", "values": {"volume": 16.49, "a": 7.098, "b": 6.206, "c": 5.99}, "vCPU_hours": 0.2, "longest_run": "Our DFT code, revPBE+D3 single point with band energies (16 atoms, 36 k-points, bands at 72 k-points): 46 s on 4 vCPUs (Intel Xeon)"}, {"method": "rVV10", "program": "VASP 6.6.1", "values": {"volume": 17.92, "a": 7.327, "b": 6.386, "c": 6.129}}, {"method": "vdW-DF-cx", "program": "VASP 6.6.1", "values": {"volume": 17.01, "a": 7.195, "b": 6.272, "c": 6.031}}, {"method": "vdW-DF2", "program": "VASP 6.6.1", "values": {"volume": 19.44, "a": 7.541, "b": 6.562, "c": 6.287}}, {"method": "vdW-DF3-opt2", "program": "VASP 6.6.1", "values": {"volume": 17.26, "a": 7.235, "b": 6.303, "c": 6.058}}], "meta-GGAs": [{"method": "LAK", "program": "VASP 6.6.1", "values": {"volume": 18.07, "a": 7.367, "b": 6.401, "c": 6.131}}, {"method": "MS2", "program": "VASP 6.6.1", "values": {"volume": 17.1, "a": 7.21, "b": 6.287, "c": 6.037}}, {"method": "OFR2", "program": "VASP 6.6.1", "values": {"volume": 16.95, "a": 7.195, "b": 6.266, "c": 6.017}}, {"method": "revTPSS", "program": "VASP 6.6.1", "values": {"volume": 17.14, "a": 7.209, "b": 6.292, "c": 6.045}}, {"method": "r²SCAN", "program": "our DFT code", "values": {"volume": 17.14, "a": 7.22, "b": 6.291, "c": 6.038}, "vCPU_hours": 0.097, "longest_run": "Our DFT code, r²SCAN single point (16 atoms, 150 k-points): 17 s on 4 vCPUs (AMD EPYC)"}, {"method": "r²SCAN", "program": "VASP 6.6.1", "values": {"volume": 17.12, "a": 7.221, "b": 6.285, "c": 6.034}}, {"method": "r²SCAN", "program": "ABINIT 10.8.3", "values": {"volume": 17.2, "a": 7.234, "b": 6.295, "c": 6.042}}, {"method": "r²SCAN+D3", "program": "our DFT code", "values": {"volume": 16.82, "a": 7.168, "b": 6.251, "c": 6.006}, "vCPU_hours": 0.18, "longest_run": "Our DFT code, r²SCAN+D3 single point (16 atoms, 150 k-points): 32 s on 4 vCPUs (AMD EPYC)"}, {"method": "r²SCAN+D4", "program": "our DFT code", "values": {"volume": 16.91, "a": 7.183, "b": 6.261, "c": 6.014}, "vCPU_hours": 0.21, "longest_run": "Our DFT code, r²SCAN+D4 single point (16 atoms, 36 k-points, spin-polarised): 45 s on 4 vCPUs (Intel Xeon)"}, {"method": "r²SCAN+rVV10", "program": "our DFT code", "values": {"volume": 16.93, "a": 7.185, "b": 6.264, "c": 6.019}, "vCPU_hours": 0.29, "longest_run": "Our DFT code, r²SCAN+rVV10 single point with band energies (16 atoms, 36 k-points, bands at 72 k-points): 2.2 min on 4 vCPUs (AMD EPYC 7R43)"}, {"method": "r²SCAN-L", "program": "VASP 6.6.1", "values": {"volume": 17.34, "a": 7.248, "b": 6.315, "c": 6.063}}, {"method": "SCAN", "program": "VASP 6.6.1", "values": {"volume": 17.01, "a": 7.213, "b": 6.269, "c": 6.019}}], "hybrid functionals": [{"method": "B3LYP", "program": "our DFT code", "values": {"volume": 18.58, "a": 7.448, "b": 6.459, "c": 6.18}, "vCPU_hours": 0.8, "longest_run": "Our DFT code, B3LYP relaxation (16 atoms, 3×3×3 k-mesh, 6 steps): 91 s on 16 vCPUs (Intel Xeon)"}, {"method": "HSE06", "program": "our DFT code", "values": {"volume": 17.6, "a": 7.297, "b": 6.346, "c": 6.082}, "vCPU_hours": 0.57, "longest_run": "Our DFT code, HSE06 relaxation (16 atoms, 3×3×3 k-mesh, 5 steps): 54 s on 16 vCPUs (Intel Xeon)"}, {"method": "HSE06+D3", "program": "our DFT code", "values": {"volume": 16.76, "a": 7.16, "b": 6.243, "c": 5.999}, "vCPU_hours": 0.94, "longest_run": "Our DFT code, HSE06+D3 relaxation (16 atoms, 3×3×3 k-mesh, 5 steps): 74 s on 16 vCPUs (Intel Xeon)"}, {"method": "HSEsol", "program": "our DFT code", "values": {"volume": 16.93, "a": 7.198, "b": 6.261, "c": 6.009}, "vCPU_hours": 1.3, "longest_run": "Our DFT code, HSEsol relaxation (16 atoms, 3×3×3 k-mesh, 6 steps): 3.0 min on 16 vCPUs (AMD EPYC)"}, {"method": "PBE0", "program": "our DFT code", "values": {"volume": 17.57, "a": 7.293, "b": 6.341, "c": 6.078}, "vCPU_hours": 0.83, "longest_run": "Our DFT code, PBE0 relaxation (16 atoms, 3×3×3 k-mesh, 6 steps): 75 s on 16 vCPUs (AMD EPYC)"}, {"method": "r²SCAN0", "program": "our DFT code", "values": {"volume": 17.35, "a": 7.259, "b": 6.314, "c": 6.058}, "vCPU_hours": 0.6, "longest_run": "Our DFT code, r²SCAN single point (16 atoms, 192 k-points): 46 s on 4 vCPUs (Intel Xeon)"}, {"method": "r²SCANh", "program": "our DFT code", "values": {"volume": 17.21, "a": 7.236, "b": 6.296, "c": 6.043}, "vCPU_hours": 0.41, "H100_GPU_hours": 0.0015, "longest_run": "Our DFT code, r²SCAN single point with band energies (16 atoms, 36 k-points, bands at 27 k-points): 65 s on 4 vCPUs (AMD EPYC 7R43)"}]}}